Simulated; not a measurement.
{"series": "ZrO2 with 4 X on cation sites, 2 Ge on cation sites and 2 anion vacancies, in a cell of 32 formula units, stress-free", "what_changes": "the element X", "about": "These values are gathered from the members' own records, and the series may have further members that aren't given here. A pair of members is compared in the methods that have both. The methods disagree on it if two put it in opposite orders, each by more than any stated margin, and it's otherwise too close to tell if one is within that margin. Signs are counted likewise. A percentage is null where the mean size is within the margin. Agreement between methods doesn't show that they're right.", "quantities": [{"quantity": "the monoclinic (P2₁/c) phase's energy over the polar phase's, in meV per formula unit", "methods_and_checks": ["DFT, from structures that the learned potential PET-MAD proposed. Each semilocal functional has its own relaxations, and any other method is a single point on those of r²SCAN+rVV10. The nearest checks against measurements follow, for r²SCAN+rVV10. The tetragonal phase's energy over the monoclinic's at 0 K, against the heats of that change in hot HfO2 and ZrO2: 28% too high on 2 values (mark 30%); the change is 98% off. This missed our marks. Whether the dopants with which one lab found a high remanent polarisation (Y, La, Sr, Ba, Nd, Sm and Er) favour polar over monoclinic HfO2, at 6.25%, more than those with a low one (Al, Ga, In, Mg, Co and Ni): 42 of 42 pairs go the right way. This met our marks. The order within either group wasn't tested. Which way HfO2's phases move with more Y, Sr, Ba, Mg or Ce, against experiment: 5 of 6 go the right way. This met our marks. The wrong one is Mg's."], "members": [{"member": "Al", "note": "Its own record lists a doubt. The cell that is listed as the polar phase is strongly distorted, and lies 25% of the way to the monoclinic phase.", "r²SCAN+rVV10": -74.9, "r²SCAN": -84.5, "PBEsol": -85.4, "LDA": -79.8, "HSE06": -97.6}, {"member": "Y", "note": "Its own record lists a doubt. The cell that is listed as the polar phase is strongly distorted, and lies 25% of the way to the tetragonal phase.", "r²SCAN+rVV10": 3.9, "r²SCAN": -10.5, "PBEsol": -14.6, "LDA": 0.8, "HSE06": -22.0}, {"member": "La", "note": "The polar phase isn't kept in LDA. Its own record lists a doubt. The cell that is listed as the polar phase is strongly distorted, and lies 27% of the way to the tetragonal phase. Of two searches for the stress-free polar phase, before any neutral vacancy was added, the less distorted cell was kept, which lay 27% of the way to another phase or variant. The other, at 43%, was 5 meV per formula unit lower in r²SCAN+rVV10. In r²SCAN, the monoclinic phase distorted past our own limits for counting it as that phase.", "r²SCAN+rVV10": 6.9, "PBEsol": -9.5, "HSE06": -8.3}, {"member": "Gd", "note": "Its own record lists a doubt. The cell that is listed as the polar phase is strongly distorted, and lies 28% of the way to the tetragonal phase.", "r²SCAN+rVV10": 10.5, "r²SCAN": -3.9, "PBEsol": -8.3, "LDA": 7.2, "HSE06": -14.4}], "agreement": {"margin": 2.0, "all methods": {"on_each_member's_sign": {"agree": 1, "disagree": 3}, "on_each_pair's_order": {"agree": 5, "disagree": 1}}, "PBEsol against r²SCAN+rVV10": {"on_each_member's_sign": {"agree": 1, "disagree": 3}, "on_each_pair's_order": {"agree": 5, "disagree": 0, "too_close_to_tell": 1}, "mean_difference": -16.1, "mean_absolute_difference_as_percent_of_the_mean_size": 66.7, "mean_absolute_difference_in_changes_between_members_as_percent_of_their_mean_size": 10.4}, "HSE06 against r²SCAN+rVV10": {"on_each_member's_sign": {"agree": 1, "disagree": 3}, "on_each_pair's_order": {"agree": 5, "disagree": 1}, "mean_difference": -22.2, "mean_absolute_difference_as_percent_of_the_mean_size": 92.2, "mean_absolute_difference_in_changes_between_members_as_percent_of_their_mean_size": 13.2}, "r²SCAN against r²SCAN+rVV10": {"on_each_member's_sign": {"agree": 1, "disagree": 2}, "on_each_pair's_order": {"agree": 3, "disagree": 0}, "mean_difference": -12.8, "mean_absolute_difference_as_percent_of_the_mean_size": 43.0, "mean_absolute_difference_in_changes_between_members_as_percent_of_their_mean_size": 5.6}, "LDA against r²SCAN+rVV10": {"on_each_member's_sign": {"agree": 2, "disagree": 0, "too_close_to_tell": 1}, "on_each_pair's_order": {"agree": 3, "disagree": 0}, "mean_difference": -3.77, "mean_absolute_difference_as_percent_of_the_mean_size": 12.7, "mean_absolute_difference_in_changes_between_members_as_percent_of_their_mean_size": 2.1}}}, {"quantity": "the tetragonal (P4₂/nmc) phase's energy over the polar phase's, in meV per formula unit", "methods_and_checks": ["DFT, from structures that the learned potential PET-MAD proposed. Each semilocal functional has its own relaxations, and any other method is a single point on those of r²SCAN+rVV10. The nearest checks against measurements follow, for r²SCAN+rVV10. The tetragonal phase's energy over the monoclinic's at 0 K, against the heats of that change in hot HfO2 and ZrO2: 28% too high on 2 values (mark 30%); the change is 98% off. This missed our marks. Whether the dopants with which one lab found a high remanent polarisation (Y, La, Sr, Ba, Nd, Sm and Er) favour polar over monoclinic HfO2, at 6.25%, more than those with a low one (Al, Ga, In, Mg, Co and Ni): 42 of 42 pairs go the right way. This met our marks. The order within either group wasn't tested. Which way HfO2's phases move with more Y, Sr, Ba, Mg or Ce, against experiment: 5 of 6 go the right way. This met our marks. The wrong one is Mg's."], "members": [{"member": "Al", "note": "Its own record lists a doubt. The cell that is listed as the polar phase is strongly distorted, and lies 25% of the way to the monoclinic phase. The cell that is listed as tetragonal is so only on average. It has distorted with the cell's own period, and only 46% of the Hf and Zr that could have eight bonds keep them. An undistorted tetragonal phase would lie higher.", "r²SCAN+rVV10": -112.5, "r²SCAN": -106.3, "PBEsol": -103.2, "LDA": -119.4, "HSE06": -106.1}, {"member": "Y", "note": "Its own record lists a doubt. The cell that is listed as the polar phase is strongly distorted, and lies 25% of the way to the tetragonal phase.", "r²SCAN+rVV10": -53.3, "r²SCAN": -45.5, "PBEsol": -48.7, "LDA": -66.4, "HSE06": -44.1}, {"member": "La", "note": "The polar phase isn't kept in LDA. Its own record lists a doubt. The cell that is listed as the polar phase is strongly distorted, and lies 27% of the way to the tetragonal phase. Of two searches for the stress-free polar phase, before any neutral vacancy was added, the less distorted cell was kept, which lay 27% of the way to another phase or variant. The other, at 43%, was 5 meV per formula unit lower in r²SCAN+rVV10. The cell that is listed as tetragonal is so only on average. It has distorted with the cell's own period, and only 51% of the Hf and Zr that could have eight bonds keep them. An undistorted tetragonal phase would lie higher.", "r²SCAN+rVV10": -60.5, "r²SCAN": -52.6, "PBEsol": -57.2, "HSE06": -52.2}, {"member": "Gd", "note": "Its own record lists a doubt. The cell that is listed as the polar phase is strongly distorted, and lies 28% of the way to the tetragonal phase.", "r²SCAN+rVV10": -52.8, "r²SCAN": -45.8, "PBEsol": -48.7, "LDA": -65.1, "HSE06": -44.2}], "agreement": {"margin": 2.0, "all methods": {"on_each_member's_sign": {"agree": 4, "disagree": 0}, "on_each_pair's_order": {"agree": 5, "disagree": 0, "too_close_to_tell": 1}}, "r²SCAN against r²SCAN+rVV10": {"on_each_member's_sign": {"agree": 4, "disagree": 0}, "on_each_pair's_order": {"agree": 5, "disagree": 0, "too_close_to_tell": 1}, "mean_difference": 7.22, "mean_absolute_difference_as_percent_of_the_mean_size": 10.4, "mean_absolute_difference_in_changes_between_members_as_percent_of_their_mean_size": 3.2}, "PBEsol against r²SCAN+rVV10": {"on_each_member's_sign": {"agree": 4, "disagree": 0}, "on_each_pair's_order": {"agree": 5, "disagree": 0, "too_close_to_tell": 1}, "mean_difference": 5.32, "mean_absolute_difference_as_percent_of_the_mean_size": 7.6, "mean_absolute_difference_in_changes_between_members_as_percent_of_their_mean_size": 9.9}, "HSE06 against r²SCAN+rVV10": {"on_each_member's_sign": {"agree": 4, "disagree": 0}, "on_each_pair's_order": {"agree": 5, "disagree": 0, "too_close_to_tell": 1}, "mean_difference": 8.12, "mean_absolute_difference_as_percent_of_the_mean_size": 11.6, "mean_absolute_difference_in_changes_between_members_as_percent_of_their_mean_size": 4.7}, "LDA against r²SCAN+rVV10": {"on_each_member's_sign": {"agree": 3, "disagree": 0}, "on_each_pair's_order": {"agree": 2, "disagree": 0, "too_close_to_tell": 1}, "mean_difference": -10.8, "mean_absolute_difference_as_percent_of_the_mean_size": 14.8, "mean_absolute_difference_in_changes_between_members_as_percent_of_their_mean_size": 10.4}}}, {"quantity": "the polar phase's gap, in eV", "methods_and_checks": ["DFT, from structures that the learned potential PET-MAD proposed. Each semilocal functional has its own relaxations, and any other method is a single point on those of r²SCAN+rVV10. The gap counts a defect's level. The nearest checks against measurements follow. The HSE06 gap, against a film of Hf0.5Zr0.5O2: 6% too high on 1 value (mark 10%). This met our marks."], "members": [{"member": "Al", "note": "Its own record lists a doubt. The cell that is listed as the polar phase is strongly distorted, and lies 25% of the way to the monoclinic phase.", "r²SCAN+rVV10": 4.15, "r²SCAN": 4.16, "PBEsol": 3.62, "LDA": 3.65, "HSE06": 5.24}, {"member": "Y", "note": "Its own record lists a doubt. The cell that is listed as the polar phase is strongly distorted, and lies 25% of the way to the tetragonal phase.", "r²SCAN+rVV10": 4.2, "r²SCAN": 4.21, "PBEsol": 3.66, "LDA": 3.68, "HSE06": 5.3}, {"member": "La", "note": "The polar phase isn't kept in LDA. Its own record lists a doubt. The cell that is listed as the polar phase is strongly distorted, and lies 27% of the way to the tetragonal phase. Of two searches for the stress-free polar phase, before any neutral vacancy was added, the less distorted cell was kept, which lay 27% of the way to another phase or variant. The other, at 43%, was 5 meV per formula unit lower in r²SCAN+rVV10.", "r²SCAN+rVV10": 3.87, "r²SCAN": 3.91, "PBEsol": 3.22, "HSE06": 4.98}, {"member": "Gd", "note": "Its own record lists a doubt. The cell that is listed as the polar phase is strongly distorted, and lies 28% of the way to the tetragonal phase.", "r²SCAN+rVV10": 4.24, "r²SCAN": 4.26, "PBEsol": 3.69, "LDA": 3.7, "HSE06": 5.35}], "agreement": {"margin": 0.03, "all methods": {"on_each_member's_sign": {"agree": 4, "disagree": 0}, "on_each_pair's_order": {"agree": 4, "disagree": 0, "too_close_to_tell": 2}}, "r²SCAN against r²SCAN+rVV10": {"on_each_member's_sign": {"agree": 4, "disagree": 0}, "on_each_pair's_order": {"agree": 6, "disagree": 0}, "mean_difference": 0.02, "mean_absolute_difference_as_percent_of_the_mean_size": 0.5, "mean_absolute_difference_in_changes_between_members_as_percent_of_their_mean_size": 8.6}, "PBEsol against r²SCAN+rVV10": {"on_each_member's_sign": {"agree": 4, "disagree": 0}, "on_each_pair's_order": {"agree": 5, "disagree": 0, "too_close_to_tell": 1}, "mean_difference": -0.568, "mean_absolute_difference_as_percent_of_the_mean_size": 13.8, "mean_absolute_difference_in_changes_between_members_as_percent_of_their_mean_size": 31.9}, "HSE06 against r²SCAN+rVV10": {"on_each_member's_sign": {"agree": 4, "disagree": 0}, "on_each_pair's_order": {"agree": 6, "disagree": 0}, "mean_difference": 1.1, "mean_absolute_difference_as_percent_of_the_mean_size": 26.8, "mean_absolute_difference_in_changes_between_members_as_percent_of_their_mean_size": 6.0}, "LDA against r²SCAN+rVV10": {"on_each_member's_sign": {"agree": 3, "disagree": 0}, "on_each_pair's_order": {"agree": 1, "disagree": 0, "too_close_to_tell": 2}, "mean_difference": -0.52, "mean_absolute_difference_as_percent_of_the_mean_size": 12.4, "mean_absolute_difference_in_changes_between_members_as_percent_of_their_mean_size": 44.4}}}]}